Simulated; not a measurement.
{"formula": "Sc2PtAuGe2", "space_group": "P3m1", "property": "relaxed structure and formation energy", "method": {"name": "r²SCAN", "program": "dft", "known_error": "On alloys and other crystals with few anions or none in our tests, it missed measured formation enthalpies by 0.05 eV per atom and volumes by 1.5% on average. Its competing phases and elements may have used any of our builds. Put on one zero, their energies agreed within 0.13 meV per atom in nine of ten, but about one magnetic run in fifty ended in another state."}, "notes": ["A learned potential took the relaxation's first steps, and DFT finished it. No distortion of lower symmetry was looked for, except any that an order of spins or orbitals brings, so the crystal may be unstable against one.", "The values with spin–orbit coupling rest on a further run, with no atom moved. All the others leave it out.", "The hull is built from a list of measured and predicted phases of these elements, in the same method. Most of those were relaxed by a learned potential and then loosely by DFT, which in a few left the potential's cell as it was.", "In our tests the cohesive energies of 22 transition metals missed by 0.4 eV per atom on average, and a compound carries its elements' errors in proportion.", "The states at the Fermi level are averaged over about 0.1 eV.", "A label such as Sc1 counts that element's sites, in the structure's order.", "The formation energy is relative to hcp Sc (ferromagnetic in r²SCAN, unlike the real metal; the moments lower that metal by about 40 meV per Sc atom), fcc Pt, fcc Au and diamond Ge.", "Our list of phases has no other structure of this formula, so none was compared."], "structure": {"cell": {"a": 4.28, "c": 6.838}, "sites": [["Sc", "1a", 0, 0, 0], ["Sc", "1a", 0, 0, 0.4824], ["Pt", "1b", "1/3", "2/3", 0.189], ["Au", "1c", "2/3", "1/3", 0.6895], ["Ge", "1b", "1/3", "2/3", 0.7967], ["Ge", "1c", "2/3", "1/3", 0.2763]], "relaxed_in": "r²SCAN", "before_relaxation": {"source": "a calculated one from the Open Quantum Materials Database", "space_group": "P3m1", "cell": {"a": 4.318, "c": 6.82}, "sites": [["Sc", "1a", 0, 0, 0], ["Sc", "1a", 0, 0, 0.4809], ["Pt", "1b", "1/3", "2/3", 0.1889], ["Au", "1c", "2/3", "1/3", 0.692], ["Ge", "1b", "1/3", "2/3", 0.7925], ["Ge", "1c", "2/3", "1/3", 0.274]]}}, "values": {"formation_energy_eV_per_atom": -0.966, "energy_above_hull_meV_per_atom": 2, "cohesive_energy_eV_per_atom": 5.12, "band_gap_eV": 0.0, "states_at_fermi_level_per_eV_per_atom": 0.28, "unenhanced_sommerfeld_coefficient_mJ_per_K2_per_mol_of_atoms": 0.67, "density_g_per_cm3": 9.6, "volume_Å3_per_atom": 18.08, "magnetic_order": "none", "formation_energy_with_spin_orbit_eV_per_atom": -0.975, "band_gap_with_spin_orbit_eV": 0.0, "states_at_fermi_level_with_spin_orbit_per_eV_per_atom": 0.28, "dimensions_of_bonding": 3, "is_polar": true, "nearest_neighbours_Å": {"Pt–Ge": 2.54, "Au–Ge": 2.58, "Sc–Pt": 2.79, "Sc–Ge": 2.83}, "neighbours": {"Sc1": "3 Pt at 2.79 Å, 6 Ge (3 at 2.83 and 3 at 3.11 Å), 3 Au at 3.26 Å and 2 Sc at 3.30 and 3.54 Å", "Sc2": "6 Ge (3 at 2.84 and 3 at 3.27 Å), 3 Au at 2.85 Å, 3 Pt at 3.18 Å and 2 Sc at 3.30 and 3.54 Å", "Pt": "4 Ge (3 at 2.54 and 1 at 2.68 Å) and 6 Sc (3 at 2.79 and 3 at 3.18 Å)", "Au": "4 Ge (3 at 2.58 and 1 at 2.83 Å) and 6 Sc (3 at 2.85 and 3 at 3.26 Å)", "Ge1": "3 Au at 2.58 Å, 1 Pt at 2.68 Å and 6 Sc (3 at 2.83 and 3 at 3.27 Å)", "Ge2": "3 Pt at 2.54 Å, 1 Au at 2.83 Å and 6 Sc (3 at 2.84 and 3 at 3.11 Å)"}, "lowest_mixture_of_other_formulas": [{"formula": "ScAuGe", "space_group": "P6_3mc", "share_of_atoms": 0.5, "formation_energy_eV_per_atom": -0.786, "structure_is_from": "the Materials Project"}, {"formula": "ScPtGe", "space_group": "Pnma", "share_of_atoms": 0.5, "formation_energy_eV_per_atom": -1.149, "structure_is_from": "the Materials Project"}], "energy_above_that_mixture_meV_per_atom": 2}, "notes_on_the_results": {"notes": ["No lower state came from starting with parallel spins."]}, "run_times": {"relaxation_and_ground_state": ["The learned potential PET-MAD, first guess at the structure, which DFT may not use (6 atoms): 13 s on 4 vCPUs (AMD EPYC).", "r²SCAN single point, 5 runs (6 atoms): from 7 s (320 k-points, light settings) to 18 s (972 k-points) on 4 vCPUs (AMD EPYC), summing to 60 s.", "r²SCAN relaxation (6 atoms, 450 k-points, 5 steps): 17 s on 4 vCPUs (AMD EPYC).", "r²SCAN single point with band energies (6 atoms, 450 k-points, bands at 254 k-points): 29 s on 4 vCPUs (AMD EPYC).", "r²SCAN single point with density of states (6 atoms, 240 k-points, 1,920-point k-mesh for the density of states): 17 s on 4 vCPUs (AMD EPYC).", "r²SCAN+SOC single point with density of states (6 atoms, 240 k-points, 1,920-point k-mesh for the density of states): 21 s on 16 vCPUs (AMD EPYC).", "Together these used 15 vCPU-minutes."]}}